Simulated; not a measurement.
{"formula": "Hf2Rh2In", "space_group": "P4/mbm", "property": "electric field gradients and quadrupole couplings", "method": {"name": "r²SCAN", "program": "dft", "known_error": "In our tests on 74 crystals, 83 quadrupole couplings of various elements lay typically 10% from the measured ones, and within 25% four times in five, though small ones can be far off."}, "notes": ["The gradients are for atoms at rest. Vzz is the tensor's principal value of largest size. A coupling is the size of eQVzz/h, for the isotope's tabulated quadrupole moment Q (Stone, IAEA, INDC(NDS)-0833, 2021).", "Spin–orbit coupling is left out, which can move the gradients at and beside Hf and In. In our tests it moved some heavy elements' by next to nothing, and Bi's in Bi₂Se₃ by over half."], "caution": "Some of these results are doubtful; see the notes after them.", "structure": {"cell": {"a": 7.569, "c": 3.201}, "sites": [["Hf", "4g", 0.163, 0.663, 0], ["Rh", "4h", 0.367, 0.867, 0.5], ["In", "2b", 0, 0, 0.5]], "relaxed_in": "r²SCAN", "starting_structure": "a calculated one from the Open Quantum Materials Database"}, "values": {"sites": {"Hf": {"Vzz_1e21_V_per_m2": 22.1, "asymmetry": 0.36, "isotope": "177Hf", "quadrupole_coupling_size_MHz": 1801, "highest_NQR_line_MHz": 381}, "Rh": {"Vzz_1e21_V_per_m2": 7.49, "asymmetry": 0.68}, "In": {"Vzz_1e21_V_per_m2": 8.36, "asymmetry": 0.0, "Vzz_axis": "along c (towards a neighbouring In)", "isotope": "115In", "quadrupole_coupling_size_MHz": 156, "highest_NQR_line_MHz": 26.0}}}, "ground_state": {"method": "r²SCAN", "program": "dft", "energy_above_hull_meV_per_atom": 27, "magnetic_order": "none"}, "notes_on_the_results": {"notes": ["By Löwdin's projections, In's p orbital along the axis of Vzz holds 0.72 electrons, and the two across it 0.86 each on average. These counts move charge from anions to cations, so they compare only between sites with like neighbours, and to about 0.03 electron. In our tests an imbalance of under 0.2 electron followed the gradient poorly.", "At Hf and Rh, a coarser mesh of k-points may change the gradient by up to a quarter, or by 0.04 × 10²¹ V/m² where it is small."]}, "run_times": {"this_property": ["r²SCAN single point with electric field gradients (10 atoms, 2,160 k-points): 22 s on 16 vCPUs (AMD EPYC).", "r²SCAN single point with electric field gradients (10 atoms, 1,000 k-points): 41 s on 4 vCPUs (AMD EPYC).", "r²SCAN single point (10 atoms, 500 k-points): 43 s on 4 vCPUs (Intel Xeon).", "Together these used 11 vCPU-minutes."]}}